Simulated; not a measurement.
{"material": "Si₀.₂₈₁₂₅Ge₀.₇₁₈₇₅/Si₀.₀₃₁₂₅Ge₀.₉₆₈₇₅ on Ge(001)", "family": "junctions of silicon, germanium and tin", "design": {"substrate": "Ge", "face": "001", "first": "Si0.28125Ge0.71875", "second": "Si0.03125Ge0.96875"}, "junction": "Si₀.₂₈₁₂₅Ge₀.₇₁₈₇₅/Si₀.₀₃₁₂₅Ge₀.₉₆₈₇₅ on Ge(001)", "substrate": "Ge", "face": "001", "method": "VASP. Each layer is strained to the substrate's lattice and relaxed in r²SCAN+rVV10. Its band edges are HSE06's, plus the shift that spin–orbit coupling gives the valence edge in r²SCAN. A superlattice of the two, relaxed in r²SCAN, lines them up. An alloy's conduction edge is the centre of its lowest unfolded valley. Its valence edge comes from the centre of its cell's three top levels, split again by the standard three-band formula, with its parents' calculated splitting under this strain and the cell's own strength of spin–orbit coupling.", "check_against_measurements": {"summary": "Against 19 measured junctions on (001), the barrier for holes missed by 0.10 eV on average, which passed narrowly. Most were measured by only one laboratory each, 17 have pure silicon as one side, and only three differ in tin, by up to 10%. The four barriers for electrons all join silicon to alloys with at most 35% germanium, so those in germanium-rich or tin alloys are unchecked, as are junctions of germanium with its tin alloys, the (110) face and the gaps.", "properties": {"barrier for holes": {"bar": "met", "least_change_taken_as_resolved": "0.2 eV"}, "barrier for electrons": {"bar": "missed, with only four measured junctions against the six needed, though those were 0.05 eV off on average", "least_change_taken_as_resolved": "0.2 eV"}}}, "limits": "The atoms are at rest and the interfaces abrupt. Each layer is taken as coherent and uniform, whether or not it could be grown so. This method's gaps are mostly too small, by up to about 0.3 eV in cubic III–V compounds, 0.5 in cubic II–VI ones and 0.9 in ZnO, so it can close a narrow gap that is really open. Against the centre of the top levels in cells of 256 atoms, in r²SCAN without spin–orbit coupling, an alloy's valence edge was mostly within 0.04 eV, but up to 0.12 too low in alloys of very unlike anions, whose highest, partly localised level lay up to 0.18 above it. The small cell also mixes the valleys, so the conduction edge can lie 0.3 eV above the cell's lowest level, and is then uncertain by about 0.1.", "definition": "A barrier is the step in energy that a carrier meets in passing from the first layer into the second, as the mean of the superlattice's two interfaces. For electrons it is the second layer's conduction edge less the first's, and for holes the first layer's valence edge less the second's.", "barriers_eV": {"HSE06": {"electrons": 0.11, "holes": -0.106}, "HSE06 with spin–orbit coupling": {"electrons": 0.11, "holes": -0.151}}, "alignment_as_calculated": "of type II, with electrons in the first layer and holes in the second, whose edges lie 0.62 eV apart, though its smaller barrier is near enough to zero for the method's error to change the type", "first_layer": {"material": "Si0.28125Ge0.71875", "cell": "one special quasirandom structure of 32 atoms", "unstrained_a_by_Vegards_law_A": 5.589, "mean_strain_in_plane_percent": 1.09, "strain_along_growth_axis_percent": -1.0, "mean_tensile_stress_in_plane_GPa": 1.8, "mean_bond_lengths_A": {"Ge–Ge": 2.452, "Si–Ge": 2.412, "Si–Si": 2.377}, "band_gap_eV": {"HSE06": 0.817, "HSE06 with spin–orbit coupling": 0.774}, "HSE06_valleys_above_conduction_edge_eV": {"Δ": [0.22, 0.21, 0.0], "X": [0.35, 0.33, 0.11], "L": [0.2, 0.21, 0.18, 0.19], "Γ": [0.74]}, "splitting_of_top_two_valence_bands_from_its_parents_under_this_strain_eV": 0.111, "small_cells_own_highest_level_above_the_valence_edge_eV": 0.004, "structure_before_relaxing": {"cell_A": [[7.99, 0.0, 0.0], [0.0, 7.99, 0.0], [0.0, 0.0, 11.065]], "symbols": ["Si", "Si", "Si", "Ge", "Ge", "Si", "Ge", "Ge", "Ge", "Ge", "Ge", "Si", "Ge", "Ge", "Ge", "Si", "Ge", "Si", "Ge", "Ge", "Ge", "Ge", "Ge", "Ge", "Si", "Ge", "Ge", "Ge", "Ge", "Ge", "Ge", "Si"], "positions_A": [[0.0, 0.0, 0.692], [1.998, 0.0, 2.075], [1.998, 1.998, 3.458], [0.0, 1.998, 4.841], [0.0, 0.0, 6.224], [1.998, 0.0, 7.607], [1.998, 1.998, 8.99], [0.0, 1.998, 10.373], [0.0, 3.995, 0.692], [1.998, 3.995, 2.075], [1.998, 5.993, 3.458], [0.0, 5.993, 4.841], [0.0, 3.995, 6.224], [1.998, 3.995, 7.607], [1.998, 5.993, 8.99], [0.0, 5.993, 10.373], [3.995, 0.0, 0.692], [5.993, 0.0, 2.075], [5.993, 1.998, 3.458], [3.995, 1.998, 4.841], [3.995, 0.0, 6.224], [5.993, 0.0, 7.607], [5.993, 1.998, 8.99], [3.995, 1.998, 10.373], [3.995, 3.995, 0.692], [5.993, 3.995, 2.075], [5.993, 5.993, 3.458], [3.995, 5.993, 4.841], [3.995, 3.995, 6.224], [5.993, 3.995, 7.607], [5.993, 5.993, 8.99], [3.995, 5.993, 10.373]]}, "structure_after_relaxing": {"cell_A": [[7.99, 0.0, 0.0], [0.0, 7.99, 0.0], [0.0, 0.0, 11.066]], "symbols": ["Si", "Si", "Si", "Ge", "Ge", "Si", "Ge", "Ge", "Ge", "Ge", "Ge", "Si", "Ge", "Ge", "Ge", "Si", "Ge", "Si", "Ge", "Ge", "Ge", "Ge", "Ge", "Ge", "Si", "Ge", "Ge", "Ge", "Ge", "Ge", "Ge", "Si"], "positions_A": [[0.003, -0.022, 0.719], [1.969, 0.013, 2.069], [1.996, 1.97, 3.413], [0.03, 1.988, 4.807], [0.031, -0.029, 6.226], [1.997, -0.013, 7.621], [1.993, 1.968, 8.979], [0.004, 1.96, 10.401], [0.01, 4.018, 0.669], [2.02, 3.979, 2.069], [1.97, 6.019, 3.446], [0.005, 6.0, 4.829], [0.005, 4.022, 6.189], [1.988, 4.009, 7.619], [1.998, 6.024, 9.033], [0.008, 6.029, 10.409], [3.992, -0.027, 0.725], [6.021, -0.011, 2.049], [5.993, 1.967, 3.418], [3.964, 1.979, 4.807], [3.964, -0.002, 6.249], [5.993, -0.009, 7.616], [5.997, 1.994, 9.002], [3.99, 2.014, 10.4], [3.986, 4.022, 0.677], [5.971, 4.008, 2.046], [6.021, 6.026, 3.452], [3.99, 6.009, 4.829], [3.99, 3.995, 6.211], [6.002, 4.005, 7.613], [5.993, 5.997, 9.056], [3.986, 5.98, 10.409]]}}, "second_layer": {"material": "Si0.03125Ge0.96875", "cell": "one special quasirandom structure of 32 atoms", "unstrained_a_by_Vegards_law_A": 5.643, "mean_strain_in_plane_percent": 0.12, "strain_along_growth_axis_percent": -0.06, "mean_tensile_stress_in_plane_GPa": 0.1, "mean_bond_lengths_A": {"Ge–Ge": 2.447, "Si–Ge": 2.409}, "band_gap_eV": {"HSE06": 0.82, "HSE06 with spin–orbit coupling": 0.733}, "HSE06_valleys_above_conduction_edge_eV": {"L": [0.0, 0.0, 0.0, 0.0], "Γ": [0.14], "Δ": [0.22, 0.22, 0.2], "X": [0.39, 0.39, 0.37]}, "splitting_of_top_two_valence_bands_from_its_parents_under_this_strain_eV": 0.011, "small_cells_own_highest_level_above_the_valence_edge_eV": -0.001, "structure_before_relaxing": {"cell_A": [[7.99, 0.0, 0.0], [0.0, 7.99, 0.0], [0.0, 0.0, 11.273]], "symbols": ["Si", "Ge", "Ge", "Ge", "Ge", "Ge", "Ge", "Ge", "Ge", "Ge", "Ge", "Ge", "Ge", "Ge", "Ge", "Ge", "Ge", "Ge", "Ge", "Ge", "Ge", "Ge", "Ge", "Ge", "Ge", "Ge", "Ge", "Ge", "Ge", "Ge", "Ge", "Ge"], "positions_A": [[0.0, 0.0, 0.705], [1.998, 0.0, 2.114], [1.998, 1.998, 3.523], [0.0, 1.998, 4.932], [0.0, 0.0, 6.341], [1.998, 0.0, 7.75], [1.998, 1.998, 9.159], [0.0, 1.998, 10.568], [0.0, 3.995, 0.705], [1.998, 3.995, 2.114], [1.998, 5.993, 3.523], [0.0, 5.993, 4.932], [0.0, 3.995, 6.341], [1.998, 3.995, 7.75], [1.998, 5.993, 9.159], [0.0, 5.993, 10.568], [3.995, 0.0, 0.705], [5.993, 0.0, 2.114], [5.993, 1.998, 3.523], [3.995, 1.998, 4.932], [3.995, 0.0, 6.341], [5.993, 0.0, 7.75], [5.993, 1.998, 9.159], [3.995, 1.998, 10.568], [3.995, 3.995, 0.705], [5.993, 3.995, 2.114], [5.993, 5.993, 3.523], [3.995, 5.993, 4.932], [3.995, 3.995, 6.341], [5.993, 3.995, 7.75], [5.993, 5.993, 9.159], [3.995, 5.993, 10.568]]}, "structure_after_relaxing": {"cell_A": [[7.99, 0.0, 0.0], [0.0, 7.99, 0.0], [0.0, 0.0, 11.279]], "symbols": ["Si", "Ge", "Ge", "Ge", "Ge", "Ge", "Ge", "Ge", "Ge", "Ge", "Ge", "Ge", "Ge", "Ge", "Ge", "Ge", "Ge", "Ge", "Ge", "Ge", "Ge", "Ge", "Ge", "Ge", "Ge", "Ge", "Ge", "Ge", "Ge", "Ge", "Ge", "Ge"], "positions_A": [[-0.0, 0.0, 0.705], [1.97, -0.0, 2.092], [1.993, 1.993, 3.518], [0.0, 1.998, 4.934], [0.0, -0.0, 6.344], [1.998, 0.0, 7.755], [1.993, 1.993, 9.171], [0.0, 1.97, 10.597], [0.0, 3.995, 0.705], [1.997, 3.995, 2.115], [1.993, 5.998, 3.518], [-0.0, 5.993, 4.934], [-0.0, 3.995, 6.344], [1.993, 3.995, 7.761], [1.993, 5.997, 9.171], [-0.0, 6.021, 10.597], [3.995, -0.0, 0.705], [6.021, 0.0, 2.092], [5.997, 1.993, 3.518], [3.995, 1.993, 4.928], [3.995, 0.0, 6.344], [5.993, -0.0, 7.755], [5.998, 1.993, 9.171], [3.995, 1.997, 10.574], [3.995, 3.995, 0.705], [5.993, 3.995, 2.115], [5.997, 5.998, 3.518], [3.995, 5.997, 4.928], [3.995, 3.995, 6.344], [5.997, 3.995, 7.761], [5.998, 5.997, 9.171], [3.995, 5.993, 10.574]]}}, "superlattice_before_relaxing": {"cell_A": [[7.99, 0.0, 0.0], [0.0, 7.99, 0.0], [0.0, 0.0, 33.518]], "symbols": ["Si", "Si", "Si", "Ge", "Ge", "Si", "Ge", "Ge", "Ge", "Ge", "Ge", "Si", "Ge", "Ge", "Ge", "Si", "Ge", "Si", "Ge", "Ge", "Ge", "Ge", "Ge", "Ge", "Si", "Ge", "Ge", "Ge", "Ge", "Ge", "Ge", "Si", "Si", "Si", "Si", "Ge", "Ge", "Ge", "Ge", "Si", "Ge", "Si", "Ge", "Ge", "Si", "Ge", "Ge", "Ge", "Si", "Ge", "Ge", "Ge", "Ge", "Ge", "Ge", "Ge", "Ge", "Ge", "Ge", "Ge", "Ge", "Ge", "Ge", "Ge", "Ge", "Ge", "Ge", "Ge", "Ge", "Ge", "Ge", "Ge", "Ge", "Ge", "Ge", "Ge", "Ge", "Ge", "Ge", "Ge", "Si", "Ge", "Ge", "Ge", "Ge", "Ge", "Ge", "Ge", "Ge", "Ge", "Ge", "Ge", "Ge", "Ge", "Ge", "Ge"], "positions_A": [[0.003, 7.968, 0.719], [1.969, 0.013, 2.069], [1.996, 1.97, 3.413], [0.03, 1.988, 4.807], [0.031, 7.961, 6.226], [1.997, 7.978, 7.621], [1.993, 1.968, 8.979], [0.004, 1.96, 10.401], [0.01, 4.018, 0.669], [2.02, 3.979, 2.069], [1.97, 6.019, 3.446], [0.005, 6.0, 4.829], [0.005, 4.022, 6.189], [1.988, 4.009, 7.619], [1.998, 6.024, 9.033], [0.008, 6.029, 10.409], [3.992, 7.964, 0.725], [6.021, 7.98, 2.049], [5.993, 1.967, 3.418], [3.964, 1.979, 4.807], [3.964, 7.988, 6.249], [5.993, 7.981, 7.616], [5.997, 1.994, 9.002], [3.99, 2.014, 10.4], [3.986, 4.022, 0.677], [5.971, 4.008, 2.046], [6.021, 6.026, 3.452], [3.99, 6.009, 4.829], [3.99, 3.995, 6.211], [6.002, 4.005, 7.613], [5.993, 5.997, 9.056], [3.986, 5.98, 10.409], [0.003, 7.968, 11.785], [1.969, 0.013, 13.135], [1.996, 1.97, 14.48], [0.03, 1.988, 15.873], [0.01, 4.018, 11.735], [2.02, 3.979, 13.135], [1.97, 6.019, 14.512], [0.005, 6.0, 15.895], [3.992, 7.964, 11.791], [6.021, 7.98, 13.115], [5.993, 1.967, 14.484], [3.964, 1.979, 15.873], [3.986, 4.022, 11.743], [5.971, 4.008, 13.112], [6.021, 6.026, 14.518], [3.99, 6.009, 15.895], [0.0, 0.0, 17.304], [1.97, 7.99, 18.691], [1.993, 1.993, 20.117], [0.0, 1.998, 21.533], [0.0, 7.99, 22.944], [1.998, 0.0, 24.354], [1.993, 1.993, 25.77], [0.0, 1.97, 27.196], [0.0, 3.995, 17.304], [1.997, 3.995, 18.714], [1.993, 5.998, 20.117], [0.0, 5.993, 21.533], [7.99, 3.995, 22.944], [1.993, 3.995, 24.36], [1.993, 5.997, 25.77], [7.99, 6.021, 27.196], [3.995, 7.99, 17.304], [6.021, 0.0, 18.691], [5.997, 1.993, 20.117], [3.995, 1.993, 21.527], [3.995, 0.0, 22.943], [5.993, 0.0, 24.354], [5.998, 1.993, 25.77], [3.995, 1.997, 27.173], [3.995, 3.995, 17.304], [5.993, 3.995, 18.714], [5.997, 5.998, 20.117], [3.995, 5.997, 21.527], [3.995, 3.995, 22.944], [5.997, 3.995, 24.36], [5.998, 5.997, 25.77], [3.995, 5.993, 27.173], [0.0, 0.0, 28.583], [1.97, 7.99, 29.97], [1.993, 1.993, 31.396], [0.0, 1.998, 32.812], [0.0, 3.995, 28.583], [1.997, 3.995, 29.993], [1.993, 5.998, 31.396], [0.0, 5.993, 32.812], [3.995, 7.99, 28.583], [6.021, 0.0, 29.97], [5.997, 1.993, 31.396], [3.995, 1.993, 32.806], [3.995, 3.995, 28.583], [5.993, 3.995, 29.993], [5.997, 5.998, 31.396], [3.995, 5.997, 32.806]]}, "superlattice_after_relaxing": {"cell_A": [[7.99, 0.0, 0.0], [0.0, 7.99, 0.0], [0.0, 0.0, 33.518]], "symbols": ["Si", "Si", "Si", "Ge", "Ge", "Si", "Ge", "Ge", "Ge", "Ge", "Ge", "Si", "Ge", "Ge", "Ge", "Si", "Ge", "Si", "Ge", "Ge", "Ge", "Ge", "Ge", "Ge", "Si", "Ge", "Ge", "Ge", "Ge", "Ge", "Ge", "Si", "Si", "Si", "Si", "Ge", "Ge", "Ge", "Ge", "Si", "Ge", "Si", "Ge", "Ge", "Si", "Ge", "Ge", "Ge", "Si", "Ge", "Ge", "Ge", "Ge", "Ge", "Ge", "Ge", "Ge", "Ge", "Ge", "Ge", "Ge", "Ge", "Ge", "Ge", "Ge", "Ge", "Ge", "Ge", "Ge", "Ge", "Ge", "Ge", "Ge", "Ge", "Ge", "Ge", "Ge", "Ge", "Ge", "Ge", "Si", "Ge", "Ge", "Ge", "Ge", "Ge", "Ge", "Ge", "Ge", "Ge", "Ge", "Ge", "Ge", "Ge", "Ge", "Ge"], "positions_A": [[0.004, 7.997, 0.715], [1.967, 0.024, 2.064], [1.997, 1.97, 3.418], [0.032, 1.988, 4.81], [0.033, 7.958, 6.226], [1.998, 7.975, 7.625], [1.994, 1.967, 8.982], [0.005, 1.96, 10.406], [0.003, 3.989, 0.67], [2.023, 3.969, 2.058], [1.969, 6.019, 3.43], [0.006, 6.0, 4.821], [0.005, 4.025, 6.188], [1.989, 4.011, 7.621], [1.999, 6.025, 9.039], [0.009, 6.03, 10.412], [3.991, 7.99, 0.725], [6.023, 7.988, 2.043], [5.993, 1.964, 3.425], [3.963, 1.977, 4.811], [3.962, 7.985, 6.25], [5.992, 7.979, 7.618], [5.997, 1.995, 9.005], [3.99, 2.016, 10.409], [3.993, 3.995, 0.667], [5.968, 3.999, 2.047], [6.021, 6.027, 3.442], [3.989, 6.01, 4.821], [3.99, 3.997, 6.21], [6.002, 4.007, 7.614], [5.992, 5.996, 9.063], [3.986, 5.979, 10.417], [0.004, 7.966, 11.789], [1.967, 0.012, 13.141], [1.991, 1.964, 14.486], [0.028, 1.966, 15.888], [0.012, 4.021, 11.739], [2.015, 3.982, 13.152], [1.965, 6.027, 14.532], [0.001, 6.023, 15.927], [3.991, 7.962, 11.799], [6.023, 7.978, 13.118], [5.999, 1.967, 14.481], [3.968, 1.978, 15.864], [3.984, 4.025, 11.757], [5.976, 4.012, 13.117], [6.026, 6.027, 14.528], [3.995, 6.01, 15.905], [0.004, -0.019, 17.276], [1.961, 7.987, 18.686], [1.986, 1.996, 20.104], [-0.0, 2.0, 21.529], [-0.001, 7.989, 22.937], [1.999, -0.0, 24.349], [1.993, 1.994, 25.769], [-0.001, 1.97, 27.199], [0.005, 4.015, 17.266], [1.994, 3.997, 18.695], [1.992, 5.994, 20.109], [-0.003, 5.99, 21.523], [7.989, 3.996, 22.94], [1.993, 3.995, 24.355], [1.993, 5.996, 25.768], [7.99, 6.021, 27.198], [3.991, 7.998, 17.313], [6.029, 0.004, 18.676], [6.004, 1.996, 20.103], [3.995, 1.994, 21.51], [3.996, 0.001, 22.932], [5.991, 0.001, 24.35], [5.997, 1.994, 25.77], [3.996, 2.001, 27.176], [3.99, 3.985, 17.278], [5.996, 3.99, 18.685], [5.997, 5.994, 20.096], [3.998, 5.996, 21.515], [3.996, 3.994, 22.935], [5.997, 3.995, 24.357], [5.997, 5.996, 25.769], [3.995, 5.99, 27.175], [-0.001, -0.0, 28.588], [1.976, 7.991, 29.968], [1.995, 1.985, 31.405], [-0.001, 1.96, 32.82], [-0.001, 3.996, 28.589], [1.991, 3.995, 30.007], [1.992, 6.006, 31.403], [0.006, 6.031, 32.832], [3.996, 7.99, 28.579], [6.015, -0.002, 29.971], [5.995, 1.985, 31.403], [3.997, 2.008, 32.822], [3.996, 3.997, 28.598], [5.999, 3.997, 30.01], [5.998, 6.006, 31.414], [3.989, 5.982, 32.822]]}, "run_times": ["r²SCAN+rVV10 relaxation of a strained layer in VASP, 2 runs (32 atoms): 1,591 to 2,545 s each on 16 vCPUs (AMD EPYC).", "r²SCAN and HSE06 levels of a strained layer in VASP, 2 runs (32 atoms): 1,991 to 2,916 s each on 16 vCPUs (AMD EPYC).", "r²SCAN levels of a strained layer, without and with spin–orbit coupling, in VASP, 2 runs (32 atoms): 565 to 1,216 s each on 16 vCPUs (AMD EPYC).", "r²SCAN relaxation of the superlattice in VASP (96 atoms): 1,052 s on 60 vCPUs (AMD EPYC)."]}